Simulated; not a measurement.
{"formula": "C10H18N8NiO2", "space_group": "P-1", "property": "spin–orbit splittings at the band edges", "method": {"name": "r²SCAN with spin–orbit coupling", "program": "dft", "known_error": "In our tests on 11 semiconductors with no atom heavier than tellurium, r²SCAN's split-off energies were typically 5% under the measured ones (in Carrier and Wei, arXiv:cond-mat/0403409), while its gaps are usually too narrow, and its spin splittings have had only one test against measurement (Sakano et al., arXiv:1205.3005)."}, "notes": ["The bands, and so the gap, were made self-consistent with spin–orbit coupling, with no atom moved.", "The crystal has an inversion, which with time reversal keeps every level twofold, so no band's spins are split.", "Coordinates of k are in the reciprocal axes of the conventional cell."], "caution": "The crystal's structure or ground state is in some doubt; see the notes after the results.", "values": {"r²SCAN_gap_without_the_coupling_eV": 1.55, "r²SCAN_gap_with_the_coupling_eV": 1.55, "valence_top_at": "zone-boundary point k = (0, 0.5, 0.5)", "conduction_bottom_at": "Γ", "valence_spin_splitting_meV": 0, "valence_spin_splitting_coefficient_α_eV_Å": 0, "conduction_spin_splitting_meV": 0, "conduction_spin_splitting_coefficient_α_eV_Å": 0}, "structure": {"cell": {"a": 6.601, "b": 6.716, "c": 7.728, "alpha": 74.09, "beta": 82, "gamma": 80.77}, "sites": [["Ni", "1a", 0, 0, 0], ["C", "2i", 0.1302, 0.2451, 0.3849], ["C", "2i", 0.2614, 0.4045, 0.405], ["C", "2i", 0.2875, 0.0682, 0.3416], ["C", "2i", 0.3689, 0.9141, 0.8337], ["C", "2i", 0.4484, 0.3885, 0.267], ["O", "2i", 0.1615, 0.3692, 0.92], ["N", "2i", 0.1932, 0.1864, 0.9089], ["N", "2i", 0.2048, 0.8231, 0.9121], ["N", "2i", 0.3697, 0.1213, 0.8311], ["N", "2i", 0.4642, 0.1755, 0.2479], ["H", "2i", 0.0287, 0.189, 0.507], ["H", "2i", 0.0364, 0.3141, 0.2726], ["H", "2i", 0.1795, 0.5626, 0.378], ["H", "2i", 0.2023, 0.6713, 0.9159], ["H", "2i", 0.2334, 0.9878, 0.2549], ["H", "2i", 0.3103, 0.3623, 0.5411], ["H", "2i", 0.3329, 0.9509, 0.4642], ["H", "2i", 0.4268, 0.5016, 0.1369], ["H", "2i", 0.4093, 0.5868, 0.6891]], "relaxed_in": "r²SCAN+rVV10", "starting_structure": "a measured one from the Crystallography Open Database"}, "ground_state": {"method": "r²SCAN+rVV10", "program": "dft", "energy_above_hull_meV_per_atom": 242, "magnetic_order": "none"}, "notes_on_the_results": {"notes": ["Without the coupling, neither edge is a threefold level that lies clear of the other bands, so no split-off energy is given.", "The remaining notes are on the crystal's structure and ground state.", "In our tests on crystals of molecules, so narrow a gap in r²SCAN+rVV10 was typically 40 to 50% narrower than HSE06's."]}, "run_times": {"this_property": ["r²SCAN single point, 2 runs (39 atoms): 8 s (36 k-points) and 16 s (140 k-points) on 16 vCPUs (AMD EPYC).", "r²SCAN single point with band energies, 3 runs (39 atoms, 36 k-points): from 5 s (bands at 15 k-points) to 12 s (bands at 140 k-points) on 16 vCPUs (AMD EPYC), summing to 25 s.", "r²SCAN+SOC single point with band energies (39 atoms, 36 k-points, with a search for the band edges over many further k-points): 16 s on 16 vCPUs (AMD EPYC).", "Together these used 17 vCPU-minutes."]}}